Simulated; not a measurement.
{"formula": "MgZn3Se4", "space_group": "P-43m", "property": "phonon-limited carrier mobility", "of": {"carriers": "holes"}, "method": {"name": "Iterated Boltzmann equation with all phonons and electron–phonon matrix elements in PBEsol at the structure given, dipoles and quadrupoles included, on bands that our own script fitted to HSE06's, with spin–orbit coupling in the bands but not in the permittivities", "program": "ABINIT 10.8.3, and our DFT code for HSE06's bands", "known_error": "It leaves out defects, dopants and two-phonon scattering, and in our tests on ten mobilities it gave 0.7 to 3.2 times the measured value, and typically 1.7 times."}, "notes": ["The mobility is the ordered model's. Order can split the bands' edges, and scattering by disorder is left out, so the disordered alloy's may be several times lower.", "The remaining notes are on the crystal's structure and ground state.", "The gap in r²SCAN is typically 20 to 30% too narrow, by our tests."], "values": {"drift_mobility_300K_cm2_per_V_s": 49, "weighted_mobility_300K_cm2_per_V_s": 66, "diffusion_coefficient_300K_cm2_per_s": 1.3, "momentum_relaxation_time_300K_fs": 22, "acoustic_branches_share_of_resistance_to_nearest_5_percent": 10, "conductivity_mass_300K_in_electron_masses": 0.8, "density_of_states_mass_of_all_valleys_300K_in_electron_masses": 1.2, "effective_density_of_states_300K_1e19_per_cm3": 3.3, "modelled_seebeck_coefficient_at_1e18_per_cm3_300K_microvolt_per_K": 480, "modelled_highest_power_factor_300K_microwatt_per_cm_K2": 8.0, "electronic_permittivity": 5.6, "static_permittivity": 8.6, "highest_phonon_energy_meV": 39}, "structure": {"cell": {"a": 5.738}, "sites": [["Mg", "1a", 0, 0, 0], ["Zn", "3c", 0, 0.5, 0.5], ["Se", "4e", 0.2562, 0.2562, 0.2562]], "relaxed_in": "r²SCAN", "starting_structure": "an ordered model of a disordered alloy, made by putting other elements into a structure from the Materials Project or the Crystallography Open Database and relaxing it with the learned potential PET-OMat"}, "ground_state": {"method": "r²SCAN", "program": "our DFT code", "energy_above_hull_meV_per_atom": 14, "magnetic_order": "none"}, "notes_on_the_results": {"notes": ["The holes lie in one valley at Γ. The band nearest the gap holds 93% of the holes, and the next bands hold the rest.", "The permittivities are PBEsol's, with its gap widened by 1.20 eV, as much as HSE06 widens it between PBEsol's edges. 1/ε∞ − 1/ε₀, together with the polar phonons' energy, sets how strongly those of long wavelength scatter. At shorter wavelengths the scattering keeps more of PBEsol's own screening.", "The Seebeck coefficient and the power factor are from a model with these carriers alone, in which the conductivity is a power of the energy, fitted to the Boltzmann equation's solution. The power factor is the highest within the doping that the model covers, at about 4 × 10¹⁹ per cm³. The model leaves out scattering by dopants, screening by their carriers, and phonon drag. In our tests on 19 samples of seven crystals, within the doping that it covers, the model gave 0.3 to 1.4 times the measured Seebeck coefficients, and typically 0.8 times. It gave 1.2 to 6 times four measured power factors. With a third as many wavevectors the power factor is 13% higher.", "With PBEsol's own bands (conductivity mass 0.9 mₑ) and electronic permittivity (6.6), the mobility would be about the same. With a third as many wavevectors for the carriers, the mobility is 7% higher."]}, "run_times": {"this_property": ["ABINIT, PBEsol search for band valleys with its ground state (8 atoms, bands with spin–orbit coupling): 20 min on 32 vCPUs (Intel Xeon).", "ABINIT, PBEsol DFPT electron–phonon coupling with its ground state and iterative Boltzmann mobilities (8 atoms, 3×3×3 q-mesh, k-meshes up to 34×34×34 near the band edge, bands with spin–orbit coupling): 3.5 h on 60 vCPUs (Intel Xeon)."]}}